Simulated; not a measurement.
{"formula": "HoAl3", "space_group": "R-3m", "property": "plasma frequency and Fermi velocity", "method": {"name": "r²SCAN", "program": "Our DFT code and BoltzTraP2 26.3.1", "known_error": "In our tests on 28 metals, its plasma frequencies missed the measured ones by 13% in the median and were mostly too high, most of all in the magnets Fe and FeSn, at 1.7 and 2.6 times the measured."}, "notes": ["BoltzTraP2 interpolated the bands from 638 irreducible k-points. The sums over the Fermi surface are at 300 K, without spin–orbit coupling. The plasma frequency is Drude's, unscreened. All electrons are taken to have one mean free path λ, which isn't calculated. Correlations that make electrons heavier are left out.", "The remaining notes are on the crystal's structure and ground state.", "Ho is calculated as trivalent, with its 4f electrons held in the core, so their moment and levels are left out. Its PAW file is pslibrary's, regenerated with an added f projector that was set by agreement with VASP."], "values": {"plasma_frequency_eV": 4.28, "rms_fermi_velocity_1e5_m_per_s": 6.77, "resistivity_times_mean_free_path_1e-16_ohm_m2": 19.0, "lowest_plasma_frequency_eV": 4.26, "highest_plasma_frequency_eV": 4.3, "resistivity_times_mean_free_path_along_best_axis_1e-16_ohm_m2": 18.8, "resistivity_times_mean_free_path_along_worst_axis_1e-16_ohm_m2": 19.5}, "structure": {"cell": {"a": 6.127, "c": 21.019}, "sites": [["Ho", "3a", 0, 0, 0], ["Ho", "6c", 0, 0, 0.2183], ["Al", "9e", 0.5, 0, 0], ["Al", "18h", 0.1476, 0.8524, 0.5564]], "relaxed_in": "r²SCAN", "starting_structure": "a calculated one from the Materials Project"}, "ground_state": {"method": "r²SCAN", "program": "our DFT code", "energy_above_hull_meV_per_atom": 0, "magnetic_order_without_4f_moments": "none"}, "notes_on_the_results": {"notes": ["The plasma frequency is 4.30 eV in the ab plane and 4.26 along c, with a root mean square of 4.28. On their own k-mesh, these sums have 0.29 states per eV and atom at the Fermi level.", "The resistivity times λ is 18.8 × 10⁻¹⁶ Ω m² in the ab plane and 19.5 along c, with a harmonic mean of 19.0."]}, "run_times": {"this_property": ["Our DFT code, r²SCAN single point with band energies (12 atoms, 200 k-points, bands at 40 k-points): 17 s on 4 vCPUs (AMD EPYC).", "Our DFT code, r²SCAN single point with band energies, 4 runs (12 atoms, 200 k-points): from 10 s (bands at 146 k-points) to 16 s (bands at 320 k-points) on 16 vCPUs (AMD EPYC), summing to 56 s.", "BoltzTraP2, band interpolation and Boltzmann transport, 3 runs (12 atoms): from 5 s (4 bands, 40 irreducible k-points) to 7 s (5 bands, 638 irreducible k-points) on 4 vCPUs (Intel Xeon), summing to 19 s.", "Together these used 17 vCPU-minutes."]}}